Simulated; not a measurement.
{"material": "amorphous NdTaO₄ on GaN", "family": "amorphous insulators on GaN and silicon carbide", "design": {"channel": "GaN", "host": "Ta", "guest": "Nd", "share": 0.5, "nitrogen": 0}, "what": "one cell of amorphous NdTaO₄", "formula": "Nd16Ta16O64", "method": "Quenched from the melt with the learned potential PET-MAD, which also gave the vibrations, and relaxed with its cell in r²SCAN (our DFT code). The gap with vibrations is from one snapshot, so its difference from the gap at rest is noisy. A gap is at Γ. It passes over one filled level for every 20 anions, and up to as many empty ones that are spread over fewer than ten atoms. The optical permittivity is from r²SCAN in VASP.", "check_against_measurements": {"summary": "Barriers for holes were compared with 18 photoemission values from three groups, mostly of simple oxides on GaN. A change of insulator within one group's values was 0.63 eV off, against 1.03 eV for predicting no change, but among the metal oxides alone it was hardly better than predicting no change. Barriers for electrons failed the same check (1.6 eV off, no better than no change), and oxynitrides, the interface's own dipole and the other properties are unchecked.", "properties": {"barrier for holes": {"bar": "missed, with an error in a change of 0.63 eV, where 0.5 was allowed and predicting no change gives 1.03", "least_change_taken_as_resolved": "0.65 eV"}}, "failed": {"barrier for electrons": "an error in a change of 1.63 eV, against a bar of 0.50 and 1.60 for predicting no change"}}, "known_limit": "Against 12 measured cases on GaN and SiC, ten of this method's conduction edges were within about 0.8 eV, as often high as low. MgO's was about 3 eV too low, and that of an oxide of Al and Ti 1.5 eV too high. So a change in the barrier for electrons between insulators was no better than predicting none. Where our DFT code holds a lanthanide's 4f shell in the core, it uses pslibrary's PAW files with an added f projector. That projector was set by agreement with VASP, so a repeat in VASP isn't wholly independent.", "caveats": ["The learned potential treated Nd as La. DFT has Nd with its 4f shell in the core, so the edges leave out any 4f levels.", "By our own rule, a cell is partly crystallised if its cations' strongest Bragg peak is over half a perfect crystal's. Glassy ones have 0.15 to 0.4 of it, and some lie between.", "The hybrid's gaps of these glasses can miss those of real films by about 2 eV either way. Silica's is 9.9 eV against a measured 8.9 (Afanas'ev and Stesmans, 2000), and MgO's barriers on GaN are 2.3 eV for holes and 0.1 for electrons, against a measured 1.2 and 2.8 (Supardan and colleagues, 2019)."], "quench_ps": 13.8, "partly_crystallised": false, "density_g_cm3": 7.207, "optical_permittivity_zz": 3.946, "gap_ev": {"r2scan": 4.146, "hse06": 5.174, "dielectric_dependent_pbe0": 5.971, "dielectric_dependent_pbe0_with_vibrations": 5.845}, "cations": {"Nd": {"anions_around": 7.375, "median_bond_angstrom": 2.463}, "Ta": {"anions_around": 5.625, "median_bond_angstrom": 1.951}}, "largest_force_left_ev_angstrom": 0.035, "structure_from_learned_potential": {"lattice_angstrom": [[11.423, 0.0, 0.0], [0.0, 11.423, 0.0], [0.0, 0.0, 11.423]], "sites_fractional": [["Nd", 0.7384, 0.8571, 0.5881], ["O", 0.6415, 0.6214, 0.4812], ["O", 0.1468, 0.9442, 0.4273], ["O", 0.6662, 0.2698, 0.8286], ["Nd", 0.6921, 0.9397, 0.9262], ["Ta", 0.8062, 0.3187, 0.906], ["Ta", 0.2296, 0.169, 0.9383], ["Ta", 0.641, 0.467, 0.545], ["O", 0.8712, 0.2448, 0.6694], ["O", 0.8751, 0.4415, 0.8342], ["O", 0.2044, 0.1899, 0.4652], ["Ta", 0.9701, 0.0887, 0.7593], ["O", 0.5598, 0.08, 0.2859], ["O", 0.5118, 0.8176, 0.9225], ["O", 0.3969, 0.8485, 0.3571], ["Ta", 0.6981, 0.328, 0.1677], ["Ta", 0.3383, 0.503, 0.442], ["O", 0.8229, 0.0058, 0.7344], ["Nd", 0.2531, 0.9434, 0.2145], ["O", 0.8924, 0.7418, 0.4949], ["O", 0.1833, 0.0353, 0.0133], ["O", 0.5199, 0.8122, 0.5861], ["O", 0.2406, 0.4904, 0.5695], ["O", 0.7559, 0.7742, 0.0493], ["O", 0.5595, 0.9948, 0.7525], ["Nd", 0.1823, 0.8281, 0.8969], ["O", 0.8802, 0.1638, 0.8994], ["O", 0.6138, 0.4728, 0.6982], ["Ta", 0.5042, 0.7828, 0.7581], ["Nd", 0.5075, 0.3957, 0.873], ["Nd", 0.6783, 0.1557, 0.6604], ["O", 0.3608, 0.0172, 0.5433], ["O", 0.0019, 0.5578, 0.3643], ["O", 0.1, 0.7833, 0.2559], ["Nd", 0.1817, 0.2927, 0.6584], ["Nd", 0.7531, 0.0153, 0.318], ["O", 0.8978, 0.9645, 0.0839], ["Nd", 0.2839, 0.8208, 0.5456], ["O", 0.6234, 0.0947, 0.0347], ["O", 0.1574, 0.2822, 0.033], ["Nd", 0.3187, 0.3682, 0.1452], ["O", 0.8232, 0.4864, 0.5228], ["O", 0.9544, 0.6313, 0.148], ["O", 0.0807, 0.0932, 0.265], ["O", 0.7018, 0.3067, 0.5101], ["Ta", 0.5221, 0.7506, 0.398], ["Ta", 0.0053, 0.8304, 0.4002], ["O", 0.9297, 0.2101, 0.414], ["O", 0.6942, 0.0341, 0.5031], ["O", 0.2216, 0.6066, 0.9253], ["O", 0.0515, 0.9626, 0.8072], ["O", 0.7875, 0.1948, 0.2025], ["Ta", 0.9067, 0.7984, 0.0945], ["O", 0.4384, 0.9537, 0.1165], ["Ta", 0.0719, 0.1014, 0.431], ["Nd", 0.4227, 0.1901, 0.4136], ["O", 0.5403, 0.6653, 0.2608], ["O", 0.2658, 0.7921, 0.0782], ["O", 0.3245, 0.4027, 0.7811], ["O", 0.8952, 0.3456, 0.052], ["O", 0.2563, 0.5865, 0.3181], ["O", 0.4232, 0.6381, 0.7718], ["O", 0.6821, 0.389, 0.0122], ["O", 0.4889, 0.4255, 0.4846], ["O", 0.1894, 0.6985, 0.7042], ["Ta", 0.4111, 0.0485, 0.6936], ["O", 0.7328, 0.4423, 0.2734], ["Nd", 0.0203, 0.5853, 0.5877], ["Nd", 0.7888, 0.6299, 0.329], ["Nd", 0.4398, 0.6983, 0.076], ["O", 0.4068, 0.6492, 0.4832], ["Nd", 0.0251, 0.5106, 0.972], ["O", 0.4329, 0.4966, 0.0342], ["O", 0.6697, 0.7786, 0.7643], ["O", 0.0948, 0.2032, 0.8275], ["Ta", 0.2551, 0.5601, 0.7758], ["O", 0.0292, 0.3841, 0.5507], ["O", 0.3448, 0.149, 0.2231], ["Ta", 0.8806, 0.3205, 0.5261], ["O", 0.1052, 0.4836, 0.7644], ["O", 0.6692, 0.8276, 0.3836], ["O", 0.1132, 0.7307, 0.4825], ["O", 0.9317, 0.9746, 0.4437], ["O", 0.4734, 0.1922, 0.6348], ["O", 0.3845, 0.2123, 0.9938], ["Nd", 0.9759, 0.1599, 0.1007], ["O", 0.0014, 0.7589, 0.9645], ["O", 0.354, 0.8848, 0.7456], ["Ta", 0.1008, 0.61, 0.2503], ["O", 0.1412, 0.4941, 0.1407], ["O", 0.8831, 0.8167, 0.273], ["O", 0.3248, 0.3652, 0.3487], ["O", 0.2953, 0.1262, 0.7814], ["O", 0.5411, 0.2903, 0.1898], ["Ta", 0.4916, 0.1033, 0.1368], ["O", 0.0462, 0.1113, 0.6108]]}, "structure_after_r2scan": {"lattice_angstrom": [[11.339, 0.13, 0.069], [0.13, 11.191, 0.126], [0.069, 0.126, 11.311]], "sites_fractional": [["Nd", 0.7325, 0.8577, 0.5876], ["O", 0.6405, 0.6253, 0.478], ["O", 0.1468, 0.9416, 0.4248], ["O", 0.6599, 0.2761, 0.8315], ["Nd", 0.6868, 0.928, 0.9155], ["Ta", 0.802, 0.3292, 0.9001], ["Ta", 0.2368, 0.173, 0.9367], ["Ta", 0.6399, 0.4685, 0.5463], ["O", 0.8634, 0.2473, 0.6838], ["O", 0.87, 0.4593, 0.8331], ["O", 0.2063, 0.1915, 0.4704], ["Ta", 0.9662, 0.0891, 0.7668], ["O", 0.5608, 0.0752, 0.2843], ["O", 0.5102, 0.8055, 0.9211], ["O", 0.3917, 0.8495, 0.3491], ["Ta", 0.7045, 0.3354, 0.1637], ["Ta", 0.3403, 0.4989, 0.4397], ["O", 0.8157, 0.0047, 0.7448], ["Nd", 0.2506, 0.9473, 0.2101], ["O", 0.8957, 0.7447, 0.5037], ["O", 0.1976, 0.0322, 0.0085], ["O", 0.5157, 0.81, 0.5842], ["O", 0.2424, 0.4831, 0.5707], ["O", 0.7665, 0.7965, 0.0545], ["O", 0.5609, 0.9893, 0.7478], ["Nd", 0.185, 0.8256, 0.8973], ["O", 0.8823, 0.1701, 0.9065], ["O", 0.6096, 0.4794, 0.7004], ["Ta", 0.5017, 0.768, 0.7569], ["Nd", 0.5031, 0.4077, 0.8769], ["Nd", 0.6743, 0.1571, 0.6673], ["O", 0.3593, 0.0117, 0.5345], ["O", 0.0025, 0.5478, 0.3695], ["O", 0.087, 0.7869, 0.2417], ["Nd", 0.1827, 0.2868, 0.6605], ["Nd", 0.7549, 0.0204, 0.3222], ["O", 0.9446, 0.9668, 0.0865], ["Nd", 0.2828, 0.8171, 0.5403], ["O", 0.626, 0.0834, 0.028], ["O", 0.1572, 0.2808, 0.0374], ["Nd", 0.315, 0.3676, 0.1456], ["O", 0.8233, 0.4902, 0.5245], ["O", 0.9428, 0.6291, 0.1601], ["O", 0.0868, 0.103, 0.2649], ["O", 0.703, 0.3059, 0.517], ["Ta", 0.5239, 0.7547, 0.3942], ["Ta", 0.0033, 0.8333, 0.3985], ["O", 0.9322, 0.2179, 0.4147], ["O", 0.6935, 0.0412, 0.5079], ["O", 0.2134, 0.6061, 0.9243], ["O", 0.0469, 0.9565, 0.8139], ["O", 0.7919, 0.1935, 0.2016], ["Ta", 0.9207, 0.803, 0.0995], ["O", 0.4396, 0.9492, 0.1154], ["Ta", 0.0734, 0.1064, 0.4315], ["Nd", 0.4241, 0.1811, 0.4089], ["O", 0.5528, 0.672, 0.2563], ["O", 0.2618, 0.7908, 0.0796], ["O", 0.3159, 0.3896, 0.7923], ["O", 0.8831, 0.3549, 0.0537], ["O", 0.264, 0.582, 0.3049], ["O", 0.4224, 0.621, 0.7744], ["O", 0.677, 0.404, 0.007], ["O", 0.4916, 0.424, 0.4818], ["O", 0.1876, 0.6969, 0.6958], ["Ta", 0.4118, 0.0418, 0.6849], ["O", 0.7302, 0.4468, 0.2753], ["Nd", 0.0243, 0.5839, 0.5849], ["Nd", 0.7961, 0.6285, 0.3344], ["Nd", 0.4389, 0.7013, 0.0865], ["O", 0.4033, 0.6499, 0.4775], ["Nd", 0.0146, 0.5253, 0.9734], ["O", 0.4269, 0.5022, 0.0403], ["O", 0.6687, 0.765, 0.7603], ["O", 0.0957, 0.2008, 0.8304], ["Ta", 0.2475, 0.5531, 0.7764], ["O", 0.0295, 0.3811, 0.5612], ["O", 0.3433, 0.147, 0.2196], ["Ta", 0.8808, 0.3216, 0.5339], ["O", 0.0975, 0.4829, 0.7655], ["O", 0.6687, 0.8358, 0.3871], ["O", 0.1207, 0.7196, 0.4612], ["O", 0.9318, 0.981, 0.4447], ["O", 0.4724, 0.1881, 0.623], ["O", 0.3922, 0.2175, 0.9934], ["Nd", 0.9801, 0.1702, 0.1], ["O", 0.0055, 0.742, 0.9651], ["O", 0.351, 0.8754, 0.7437], ["Ta", 0.1016, 0.608, 0.2544], ["O", 0.1335, 0.4926, 0.141], ["O", 0.8758, 0.8254, 0.2791], ["O", 0.3292, 0.3595, 0.3476], ["O", 0.2996, 0.1233, 0.7778], ["O", 0.548, 0.2886, 0.1838], ["Ta", 0.4944, 0.1008, 0.1318], ["O", 0.0416, 0.1124, 0.6145]]}, "run_times": ["r²SCAN and HSE06 on the channel's crystal in our DFT code (4 atoms): 11 s on 16 vCPUs (Intel Xeon).", "melt, quench and vibrations of the glass with PET-MAD, 6 runs (96 atoms): 1,132 to 1,671 s each on 4 vCPUs (AMD EPYC, Intel Xeon).", "r²SCAN relaxation of the glass in our DFT code, 6 runs (96 atoms): 250 to 911 s each on 16 vCPUs (AMD EPYC, Intel Xeon).", "levels of the glass in our DFT code, once with HSE06 and twice with dielectric-dependent PBE0, 6 runs (96 atoms): 304 to 389 s each on 16 vCPUs (Intel Xeon).", "melt and quench of the insulator on the channel with PET-MAD, 10 runs (279 atoms): 977 to 1,792 s each on 16 vCPUs (AMD EPYC).", "r²SCAN relaxation of the stack in our DFT code, 10 runs (369 atoms): 523 to 951 s each on 16 vCPUs (AMD EPYC, Intel Xeon)."]}